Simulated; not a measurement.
{"formula": "YbAg", "space_group": "Pm-3m", "property": "relaxed structure and formation energy", "method": {"name": "r²SCAN", "program": "our DFT code", "known_error": "On alloys and other crystals with few anions or none in our tests, it missed measured formation enthalpies by 0.05 eV per atom and volumes by 1.5% on average."}, "notes": ["A learned potential took the relaxation's first steps, and DFT finished it. No distortion of lower symmetry was looked for, except any that an order of spins or orbitals brings, so the crystal may be unstable against one.", "The values with spin–orbit coupling rest on a further run, with no atom moved. All the others leave it out. In our tests on six compounds, our DFT code and VASP differed by 0.01 eV per atom on average in the coupling's effect on the formation energy.", "The hull is built from a list of measured and predicted phases of these elements, in the same method. Most of those were relaxed by a learned potential and then loosely by DFT, which in a few left the potential's cell as it was.", "In our tests the cohesive energies of 22 transition metals missed by 0.4 eV per atom on average, and a compound carries its elements' errors in proportion.", "The states at the Fermi level are averaged over about 0.1 eV.", "The formation energy is relative to fcc Yb and fcc Ag.", "r²SCAN binds trivalent Yb too weakly, by about 0.6 eV for each Yb atom beyond its usual error, and divalent YbCl₂ by 0.4, in our tests against measurement. It also puts Yb's filled 4f levels too high, which narrows the gap of a compound of divalent Yb or closes it.", "This is the lowest state found from six collinear starts."], "caution": "Some of these results are doubtful; see the notes after them.", "structure": {"cell": {"a": 3.617}, "sites": [["Yb", "1a", 0, 0, 0], ["Ag", "1b", 0.5, 0.5, 0.5]], "relaxed_in": "r²SCAN", "before_relaxation": {"source": "a measured one from the Crystallography Open Database", "space_group": "Pm-3m", "cell": {"a": 3.679}, "sites": [["Yb", "1a", 0, 0, 0], ["Ag", "1b", 0.5, 0.5, 0.5]]}}, "values": {"formation_energy_eV_per_atom": -0.342, "energy_above_hull_meV_per_atom": 0, "cohesive_energy_eV_per_atom": 2.79, "band_gap_eV": 0.0, "states_at_fermi_level_per_eV_per_atom": 1.02, "unenhanced_sommerfeld_coefficient_mJ_per_K2_per_mol_of_atoms": 2.4, "density_g_per_cm3": 9.86, "volume_Å3_per_atom": 23.66, "magnetic_order": "none", "formation_energy_with_spin_orbit_eV_per_atom": -0.353, "band_gap_with_spin_orbit_eV": 0.0, "states_at_fermi_level_with_spin_orbit_per_eV_per_atom": 1.82, "dimensions_of_bonding": 3, "is_polar": false, "nearest_neighbours_Å": {"Yb–Ag": 3.13}, "neighbours": {"Yb": "8 Ag at 3.13 Å and 6 Yb at 3.62 Å", "Ag": "8 Yb at 3.13 Å and 6 Ag at 3.62 Å"}, "lowest_mixture_of_other_formulas": [{"formula": "Yb5Ag4", "space_group": "Pnma", "share_of_atoms": 0.75, "formation_energy_eV_per_atom": -0.315, "structure_is_by_analogy": true}, {"formula": "YbAg2", "space_group": "Imma", "share_of_atoms": 0.25, "formation_energy_eV_per_atom": -0.304, "structure_is_from": "the Materials Project"}], "energy_above_that_mixture_meV_per_atom": -30}, "measured": ["Measured at an unlisted temperature: a = 3.679 Å (Moriarty et al., Acta Crystallographica, 1966; COD 2310067). The relaxed volume is 5.0% smaller.", "The measured melting point is 997 K (assessed by the Alloy Phase Diagram Program).", "Measured: density 9.36 g/cm³ (high-temperature form, CsCl type, X-ray density, X-ray diffraction).", "Measured: volume 24.89 Å³/atom (diffraction)."], "notes_on_the_results": {"notes": ["Another structure of this formula, in space group Pnma, is level with the crystal, and its volume is about 7% larger.", "The relaxed crystal is itself among the listed phases, one from the Materials Project, and the Materials Project or the COD lists a sample in its space group.", "Spin–orbit coupling's change in the states at the Fermi level is so large that it may come from a sharp peak in the density of states, and is then unreliable."]}, "run_times": {"relaxation_and_ground_state": ["Our DFT code, r²SCAN single point, 8 runs: from 3 s (2 atoms, 1,024 k-points, light settings) to 27 s (4 atoms, 512 k-points, spin-polarised, light settings) on 4 vCPUs (AMD EPYC), summing to 97 s.", "Our DFT code, r²SCAN relaxation, 7 runs (2 atoms): from 18 s (4,394 k-points, 3 steps) to 81 s (4,394 k-points, spin-polarised, 4 steps) on 4 vCPUs (AMD EPYC), summing to 7.6 min.", "Our DFT code, r²SCAN single point with band energies (2 atoms, 11×11×11 k-mesh, bands at 176 k-points): 6 s on 4 vCPUs (AMD EPYC).", "Our DFT code, r²SCAN single point with density of states (2 atoms, 2,916 k-points): 7 s on 4 vCPUs (AMD EPYC).", "Our DFT code, r²SCAN+SOC single point with density of states (2 atoms, 2,916 k-points): 40 s on 4 vCPUs (AMD EPYC).", "Together these used 41 vCPU-minutes."]}}